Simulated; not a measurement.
{"formula": "MgCo3P2", "space_group": "C2/m", "property": "optical response and colour of a metal", "method": {"name": "r²SCAN", "program": "dft", "known_error": "In our tests on 21 metals, its reflectance near 633 nm missed the measured one by 4 percentage points in the median, but by 19 to 28 in copper, TiN and AuAl₂, and in an earlier test by 38 in VN."}, "notes": ["The spectrum is that of independent particles, without local fields or spin–orbit coupling. The free electrons' damping isn't calculated, but taken as 0.1 eV. The transitions between bands are smeared by 0.1 eV, and their lifetimes, which would smooth peaks and dips, are left out.", "A reflectance is a flat surface's at normal incidence, and the colour is that of its mirror reflection in daylight. They and ε are means over polarisations. The film is free-standing and has that mean ε, and the sunlight is AM1.5G. The sphere is far smaller than the wavelength, and a value for a range is a mean over photon energy.", "The lowest plasmon is taken as the first energy at which ε₁ rises through zero with an ε₂ under 2, or under 5 if that zero is sharp. The strongest peak of energy loss can lie far higher. Over 8 eV ε₁ often grazes zero, so the plasmon can be many eV wide, and another zero could have counted. Its energy hasn't been tested against measurement.", "The remaining notes are on the crystal's structure and ground state.", "r²SCAN puts the magnetic metals Cr, Fe and Co too low in energy beside many of their compounds, so one that has been made can seem unstable, most of all where that element is among its competing phases."], "structure": {"cell": {"a": 14.462, "b": 3.542, "c": 8.818, "beta": 107.47}, "sites": [["Mg", "2a", 0, 0, 0], ["Mg", "4i", 0.1577, 0, 0.6995], ["Co", "2d", 0, 0.5, 0.5], ["Co", "4i", 0.0365, 0, 0.3236], ["Co", "4i", 0.2166, 0, 0.3948], ["Co", "4i", 0.3179, 0, 0.0359], ["Co", "4i", 0.3788, 0, 0.7953], ["P", "4i", 0.1944, 0, 0.1318], ["P", "4i", 0.362, 0, 0.5455], ["P", "4i", 0.4593, 0, 0.2148]], "relaxed_in": "r²SCAN", "starting_structure": "a calculated one from the Alexandria database"}, "values": {"unscreened_plasma_energy_of_free_electrons_eV": 2.33, "least_unscreened_plasma_energy_over_polarisations_eV": 1.13, "polarisation_of_plasmon_and_onset": "in the direction in which the crystal conducts best", "lowest_plasmon_eV": 20.98, "interband_onset_eV": null, "reflectance_percent": {"450 nm": 47, "550 nm": 49, "633 nm": 53, "650 nm": 53}, "permittivity_at_633_nm": {"ε1": 0.88, "ε2": 20}, "interband_ε2": {"0.5 eV": 45, "0.75 eV": 45, "1 eV": 32, "1.25 eV": 29, "1.5 eV": 28, "2 eV": 19, "3 eV": 13, "5 eV": 7.0}, "colour_CIELAB": {"L*": 76, "a*": 2, "b*": 3, "C*": 3}, "sunlight_absorbed_by_an_opaque_piece_percent": 46, "daylight_through_a_10_nm_film_percent": 26, "width_of_hyperbolic_range_eV": 0.0, "absorption_of_a_small_sphere_in_water_um2_per_um3": {"400 to 700 nm": 15, "700 to 1350 nm": 4.7}, "mean_interband_ε2_from_800_to_2500_nm": 35}, "ground_state": {"method": "r²SCAN", "program": "dft", "energy_above_hull_meV_per_atom": 64, "magnetic_order": "none"}, "notes_on_the_results": {"notes": ["The free electrons' plasma energy is 2.33 eV (3.0 along b, 2.4 at 7° from a and 1.1 nearly perpendicular to the ab plane). The plasmon is given for light polarised in the direction in which the crystal conducts best. That polarisation's ε₁ first rises through zero at 0.50 eV, but with an ε₂ of 43 that is too damped to count as a plasmon. The lowest zero that is sharp, or has little loss, is the plasmon at 20.98 eV.", "For light polarised in the direction in which the crystal conducts best, the ε₂ of the transitions between bands is already over 1 at 0.3 eV, the lowest energy that is looked at, so no onset is given. A clear window, in which it stays under 1 just above the plasmon, is looked for only where the plasmon lies under 5 eV.", "At 633 nm, by axis, ε is −2.0 + 21i at 31° from a, −0.53 + 20i at 13° from c and 5.2 + 19i along b. Depending on the polarisation, the reflectance runs from 49 to 57%, a contrast of 8 points.", "The absorption of a small sphere of it in water has no strong, clear peak between 0.5 and 5 eV, but rises to 49 μm² per μm³ by 5 eV. The sphere's plasmon needs ε₁ near −3.5 and a small ε₂.", "From 1.58 eV to 2.42 eV, ε₁ is negative for one polarisation and positive for another, and that is the widest of several such stretches. But to count as hyperbolic it has to be larger in size than ε₂ in both, and no such range is 0.05 eV wide. Within that stretch it comes nearest at 2.08 eV, where ε is −3.0 + 18i perpendicular to the bc plane and 5.4 + 18i along b."]}, "run_times": {"this_property": ["r²SCAN single point with independent-particle optics (18 atoms, 288 k-points, 144-point k-mesh for the optics, 224 bands, k·p interpolation between the k-points): 77 s on 16 vCPUs (AMD EPYC)."]}}